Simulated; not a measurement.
{"title": "Diffusion of N through TiAl₃, as an interstitial", "series": ["Light impurities in TiAl₃, between the sites", "N in intermetallic compounds, between the sites"], "method": "Plane-wave PAW DFT in VASP 6.6.1, in a neutral periodic cell of the ideal crystal, of fixed size, with no spin–orbit coupling. The supercells have no spin, though PBEsol tested the guest's main structures for a moment. The learned potentials PET-MAD-S 1.6 and PET-OMat-S 1.0 proposed structures and shaped the optimiser's steps, and give none of the values. r²SCAN relaxed them with quicker settings: a coarse 2×2×2 k-mesh, a smearing of 0.2 eV, a cutoff of 400 eV, and softer PAW datasets, some with fewer semicore shells. Those also gave the guest's force constants, by central differences with the host held still. Its final energies are single points at 500 eV, with the recommended or harder datasets, on a 5×5×4 mesh in the coarse mesh's density (Harris's energy), extrapolated from a smearing of 0.1 eV to none. For those each structure was given any symmetry that it had within 0.1 Å, and stretched to those datasets' lattice, which was relaxed at 800 eV. r²SCAN+rVV10, PBEsol and RPBE gave single points at those structures on the coarse mesh, stretched to each one's own lattice (for r²SCAN+rVV10 only to first order, by the pressure), and take r²SCAN's correction for the mesh and its force constants. Each relaxed its own gases and elements.", "search": "Between them the potentials found 12 forms and tried 89 paths. r²SCAN's runs on those that could matter numbered 12 for single points, 1 for relaxations and 5 for searches for saddles. Each new saddle that converged was followed down to its ends. Twenty random cases were searched again, harder and from another seed but with the same potentials. They gave no path that was over 0.02 eV (1%) lower. The guest may push out a host atom that stays near, but the crystal has no other defect. In a real film, grain boundaries are often much faster than the lattice.", "definitions": "A migration barrier is the highest saddle of the lowest path found on which the guest can travel without end in those directions, over its lowest form. Directions are on the conventional cell's three axes. The diffusivity is a lone interstitial's, from harmonic transition-state theory for each hop found, summed over the crystal's network of them. It counts only the guest's own vibrations, and leaves out the host's, tunnelling, recrossing, expansion, melting and changes of phase. The theory fails where a barrier is under a few kT, and an error of 0.1 eV is 0.75 decades at 400 °C. The activation energy and D₀ are those of the tangent to ln D against 1/kT. The permeability is the interstitials' steady flux times a film's thickness, with 1 bar of each named gas on one side and no guest on the other. It assumes a dilute solution, surfaces in equilibrium with the gases, and that no compound of the guest forms, so under a reactive gas it's only a coefficient, to be scaled down to the guest's real activity. A relaxation volume is the defect's swelling of the crystal at a fixed shape: the rise in the cell's pressure times its volume, over the bulk modulus for an even scaling of the perfect crystal. A free crystal's can differ much where the crystal is anisotropic or its atoms shift under pressure, and a small one even in sign. The strain energy is roughly what the even swelling would release, and hasn't been taken off.", "known_errors": "The main method was set against measurements of B, C, N or O in compounds: 1 of its activation energies was off by 8% (0.17 eV too high). That had too few cases for a verdict. Any other quantity here is unchecked. In tests, a still finer mesh moved barriers by up to 0.04 eV (3%) in eight cases, harder datasets at 600 eV by up to 0.01 eV (1%) in six, and a self-consistent density by as much in five. The fine mesh's own correction can be 0.2 eV (about 10%), so the path that the coarse one chose may not be quite the lowest. The cell's size wasn't tested. Relaxation volumes come from the coarse mesh, and were up to 12% off for five interstitials, and probably about 20% for copper's vacancy, though one doubtful test gave 50%. A hop that seemed to lie well under the highest had only one single point, which can miss its top.", "host": {"name": "TiAl₃", "structure": "TiAl₃ type", "space_group": "I4/mmm (139)", "r²SCAN lattice constants, Å": [3.824, 3.824, 8.559], "r²SCAN bulk modulus, under a uniform stretch with no relaxation, GPa": 115, "supercell": "108 sites, about 11 Å or more from their images", "formation energy, eV per atom": {"r²SCAN": -0.44, "r²SCAN+rVV10": -0.44, "PBEsol": -0.4, "RPBE": -0.39}, "r²SCAN mean Bader charges, e": {"Ti": 0.91, "Al": -0.31}}, "traps": "In r²SCAN, the Al vacancy binds this guest by 1.05 eV. In r²SCAN, the Ti vacancy binds this guest by 0.16 eV. Such traps lower the effective diffusivity, but not the steady permeation by interstitials.", "values": {"migration barrier within the (0 0 1) plane, eV": {"static": {"r²SCAN": 1.46, "r²SCAN+rVV10": 1.49, "PBEsol": 1.54, "RPBE": 1.28}, "with zero-point energies": {"r²SCAN": 1.44, "r²SCAN+rVV10": 1.48, "PBEsol": 1.52, "RPBE": 1.27}}, "migration barrier in all three dimensions, eV": {"static": {"r²SCAN": 1.77, "r²SCAN+rVV10": 1.79, "PBEsol": 1.84, "RPBE": 1.65}, "with zero-point energies": {"r²SCAN": 1.75, "r²SCAN+rVV10": 1.77, "PBEsol": 1.82, "RPBE": 1.63}}, "agreement": "r²SCAN, r²SCAN+rVV10, PBEsol and RPBE put the lowest static barrier from 1.28 to 1.54 eV, a spread of 18% of r²SCAN's value.", "diffusivity in the fastest direction": {"direction, in r²SCAN at 400 °C": "within the (0 0 1) plane", "log₁₀ D, with D in m²/s": {"100 °C": {"r²SCAN": -25.7, "r²SCAN+rVV10": -26.2, "PBEsol": -26.7, "RPBE": -23.4}, "400 °C": {"r²SCAN": -17.0, "r²SCAN+rVV10": -17.3, "PBEsol": -17.5, "RPBE": -15.8}, "800 °C": {"r²SCAN": -13.0, "r²SCAN+rVV10": -13.1, "PBEsol": -13.2, "RPBE": -12.2}}, "activation energy at 400 °C, eV": {"r²SCAN": 1.44, "r²SCAN+rVV10": 1.48, "PBEsol": 1.53, "RPBE": 1.27}, "log₁₀ D₀ at 400 °C, with D₀ in m²/s": {"r²SCAN": -6.3, "r²SCAN+rVV10": -6.2, "PBEsol": -6.0, "RPBE": -6.2}}, "diffusivity in the slowest direction": {"direction, in r²SCAN at 400 °C": "along [0 0 1]", "log₁₀ D, with D in m²/s": {"100 °C": {"r²SCAN": -28.8, "r²SCAN+rVV10": -29.0, "PBEsol": -29.6, "RPBE": -27.1}, "400 °C": {"r²SCAN": -18.2, "r²SCAN+rVV10": -18.3, "PBEsol": -18.6, "RPBE": -17.2}, "800 °C": {"r²SCAN": -13.3, "r²SCAN+rVV10": -13.4, "PBEsol": -13.5, "RPBE": -12.6}}, "activation energy at 400 °C, eV": {"r²SCAN": 1.75, "r²SCAN+rVV10": 1.77, "PBEsol": 1.83, "RPBE": 1.64}, "log₁₀ D₀ at 400 °C, with D₀ in m²/s": {"r²SCAN": -5.1, "r²SCAN+rVV10": -5.1, "PBEsol": -4.9, "RPBE": -4.9}}, "log₁₀ of the permeability in the fastest direction, in atoms m⁻¹ s⁻¹": {"under N₂": {"100 °C": {"r²SCAN": 10.7, "r²SCAN+rVV10": 11.9, "PBEsol": 12.2, "RPBE": 5.7}, "400 °C": {"r²SCAN": 13.9, "r²SCAN+rVV10": 14.6, "PBEsol": 14.9, "RPBE": 11.2}, "800 °C": {"r²SCAN": 15.5, "r²SCAN+rVV10": 16.0, "PBEsol": 16.2, "RPBE": 13.8}}, "under NH₃ and H₂": {"100 °C": {"r²SCAN": 7.4, "r²SCAN+rVV10": 8.6, "PBEsol": 5.6, "RPBE": 4.6}, "400 °C": {"r²SCAN": 14.7, "r²SCAN+rVV10": 15.3, "PBEsol": 13.8, "RPBE": 13.1}, "800 °C": {"r²SCAN": 18.3, "r²SCAN+rVV10": 18.7, "PBEsol": 17.8, "RPBE": 17.3}}}}, "the lowest form, in r²SCAN": {"form": "The guest lies 1.91 Å from the nearest site, which is one of Ti.", "guest's nearest atoms' distances, Å": {"Al": [1.97, 1.97, 2.21, 2.21], "Ti": [1.99, 1.99]}, "guest's Bader charge, e": -2.43, "guest's Bader volume, Å³": 14.0, "quanta of the guest's vibrations, meV": [30, 70, 76], "relaxation volume, Å³": 3.0, "strain energy of the fixed cell, eV": 0.0, "atoms around the guest (x y z from it, Å)": "Al 0.00 1.97 0.00; Al 0.00 -1.97 0.00; Ti 1.99 0.00 0.00; Ti -1.99 0.00 0.00; Al 0.00 0.00 -2.21; Al 0.00 0.00 2.21; Al 1.95 1.92 -2.16; Al -1.95 1.92 -2.16; Al 1.95 -1.92 -2.16; Al -1.95 -1.92 -2.16; Al -1.95 1.92 2.16; Al 1.95 1.92 2.16; Al -1.95 -1.92 2.16; Al 1.95 -1.92 2.16"}, "the highest saddle for travel within the (0 0 1) plane, in r²SCAN": {"on a hop in which": "the guest moves 1.0 Å", "form": "The guest lies 1.64 Å from the nearest site, which is one of Al.", "guest's nearest atoms' distances, Å": {"Al": [1.86, 1.88, 1.88], "Ti": [1.87]}, "guest's Bader charge, e": -2.22, "guest's Bader volume, Å³": 14.0, "quanta of the guest's vibrations across the path, meV": [64, 80], "relaxation volume, Å³": 10.1, "strain energy of the fixed cell, eV": 0.02, "atoms around the guest (x y z from it, Å)": "Al -0.94 0.94 -1.30; Ti 1.08 -1.08 -1.09; Al 1.06 0.98 1.21; Al -0.98 -1.06 1.21; Al -2.83 0.91 1.11; Al -0.91 2.83 1.11; Ti -2.82 -1.04 -1.07; Ti 1.04 2.82 -1.07; Al 2.98 0.91 -1.10; Al -0.91 -2.98 -1.10; Al 1.05 -2.99 1.09; Al 2.99 -1.05 1.09"}, "the highest saddle for travel in all three dimensions, in r²SCAN": {"on a hop in which": "the guest moves 2.0 Å", "form": "The guest lies 1.35 Å from the nearest site, which is one of Al.", "guest's nearest atoms' distances, Å": {"Al": [1.79, 1.86, 1.99], "Ti": [2.28]}, "guest's Bader charge, e": -2.37, "guest's Bader volume, Å³": 14.7, "quanta of the guest's vibrations across the path, meV": [42, 93], "relaxation volume, Å³": 5.3, "strain energy of the fixed cell, eV": 0.01, "atoms around the guest (x y z from it, Å)": "Al 0.30 -1.50 -0.93; Al 0.25 1.01 1.55; Al -1.63 0.89 -0.72; Ti -1.54 -1.07 1.30; Al 2.14 0.88 -0.75; Ti 2.06 -1.06 1.32; Al 0.27 2.86 -0.75; Ti 0.25 0.80 -2.88; Al 0.26 -3.08 1.41"}, "path": {"about": "These hops can be repeated without end, with any steps between forms that differ by under 0.35 Å, which are taken to have no barrier and aren't listed. Energies here are r²SCAN's with the quicker settings, which can be 0.1 eV or more off, over form A, which is the lowest. A form with no energy wasn't fully relaxed in DFT, and its shape may be a learned potential's.", "forms": {"A": {"energy, eV": 0.0, "form": "The guest lies 1.91 Å from the nearest site, which is one of Ti.", "guest's nearest atoms' distances, Å": {"Al": [1.97, 1.97, 2.21, 2.21], "Ti": [1.99, 1.99]}}, "B": {"energy, eV": null, "form": "The guest lies 1.48 Å from the nearest site, which is one of Al.", "guest's nearest atoms' distances, Å": {"Al": [1.82, 1.84, 2.11], "Ti": [1.9]}}}, "hops": [{"from": "A", "to": "B", "in which": "the guest moves 1.27 Å", "top, eV": 1.38}, {"from": "B", "to": "B", "in which": "the guest moves 1.0 Å", "top, eV": 1.47}, {"from": "B", "to": "A", "in which": "the guest moves 1.27 Å", "top, eV": 1.38}]}, "run_times": ["a perfect crystal, relaxed in r²SCAN in VASP, 4 runs (1 to 4 atoms): 50 to 917 s each on 32 vCPUs (AMD EPYC, Intel Xeon).", "a perfect crystal, relaxed in PBEsol in VASP, 3 runs (1 to 4 atoms): 27 to 326 s each on 32 vCPUs (AMD EPYC).", "a perfect crystal, relaxed in RPBE in VASP, 3 runs (1 to 4 atoms): 27 to 406 s each on 32 vCPUs (AMD EPYC).", "a perfect crystal, relaxed in r²SCAN+rVV10 in VASP, 3 runs (1 to 4 atoms): 52 to 873 s each on 32 vCPUs (AMD EPYC).", "a reference gas, relaxed in r²SCAN in VASP, with its vibrations, 3 runs (2 to 4 atoms): 197 to 542 s each on 16 vCPUs (AMD EPYC).", "a reference gas, relaxed in PBEsol in VASP, with its vibrations, 3 runs (2 to 4 atoms): 131 to 211 s each on 16 vCPUs (AMD EPYC).", "a reference gas, relaxed in RPBE in VASP, with its vibrations, 3 runs (2 to 4 atoms): 90 to 210 s each on 16 vCPUs (AMD EPYC).", "a reference gas, relaxed in r²SCAN+rVV10 in VASP, with its vibrations, 3 runs (2 to 4 atoms): 550 to 1,448 s each on 16 vCPUs (AMD EPYC).", "single points in r²SCAN and r²SCAN+rVV10 in VASP, with Bader charges by critic2, and r²SCAN's levels on the fine mesh, 7 runs (108 to 109 atoms): 2,533 to 6,393 s each on 32 vCPUs (AMD EPYC, Intel Xeon).", "a PBEsol single point in VASP, on the coarse mesh, 7 runs (108 to 109 atoms): 445 to 602 s each on 16 vCPUs (AMD EPYC, Intel Xeon).", "a RPBE single point in VASP, on the coarse mesh, 7 runs (108 to 109 atoms): 511 to 962 s each on 16 vCPUs (AMD EPYC, Intel Xeon).", "a search for forms and paths with the learned potential PET-MAD-S 1.6, which only proposes structures (109 atoms): 671 s on 8 vCPUs (Intel Xeon).", "a search for forms and paths with the learned potential PET-OMat-S 1.0, which only proposes structures (109 atoms): 553 s on 8 vCPUs (Intel Xeon).", "the choice of the next runs, with any further paths from the learned potential PET-MAD-S 1.6, 5 runs: 2 to 3 s each on 4 vCPUs (AMD EPYC).", "a r²SCAN single point in VASP, to screen a proposed structure, 12 runs (109 atoms): 391 to 734 s each on 16 vCPUs (AMD EPYC, Intel Xeon).", "a r²SCAN relaxation in VASP, with the guest's force constants (109 atoms): 2,378 s on 32 vCPUs (AMD EPYC).", "a r²SCAN search for a saddle in VASP, with the guest's force constants and a descent to its ends, 5 runs (109 atoms): 1,809 to 7,017 s each on 32 vCPUs (AMD EPYC, Intel Xeon).", "PBEsol single points in VASP, with and without spin, 2 runs (109 atoms): 1,522 to 1,804 s each on 16 vCPUs (AMD EPYC, Intel Xeon)."]}